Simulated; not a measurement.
{"formula": "S", "space_group": "P2/c", "property": "Bader charges", "method": {"name": "r²SCAN+rVV10, with Bader's analysis of the density", "program": "our DFT code", "known_error": "In our tests on over 100 crystals, our DFT code's and VASP's mean charges of an element differed by 0.01 e in the median, and by about 0.3 e at most, in perchlorates, where our DFT code's match a calculation with all the electrons."}, "notes": ["A Bader charge is not an oxidation state: in a salt it's usually smaller, and in an alloy it also counts how the atoms share the space.", "Our own script averages the atoms' charges, and gives any maximum of the density on a bond between two like atoms of a non-metal or metalloid to those atoms.", "The remaining notes are on the crystal's structure and ground state.", "In a crystal of molecules, the gap in r²SCAN+rVV10 was typically 35 to 45% narrower than by G₀W₀ in our tests."], "structure": {"cell": {"a": 8.134, "b": 13.101, "c": 9.065, "beta": 122.42}, "sites": [["S", "4g", 0.0807, 0.2061, 0.3844], ["S", "4g", 0.1501, 0.1266, 0.8228], ["S", "4g", 0.1844, 0.4205, 0.6631], ["S", "4g", 0.247, 0.0293, 0.0315], ["S", "4g", 0.2545, 0.443, 0.2941], ["S", "4g", 0.3129, 0.1086, 0.4677], ["S", "4g", 0.3497, 0.3445, 0.1784], ["S", "4g", 0.4146, 0.3215, 0.8016]], "relaxed_in": "r²SCAN+rVV10", "starting_structure": "a measured one from the Crystallography Open Database"}, "values": {"mean_charges_e": {"S": 0.0}, "mean_basin_volumes_Å3": {"S": 25.5}}, "ground_state": {"method": "r²SCAN+rVV10", "program": "our DFT code", "energy_above_hull_meV_per_atom": 4, "magnetic_order": "none"}, "notes_on_the_results": {"notes": ["The remaining notes are on the crystal's structure and ground state.", "r²SCAN+rVV10 puts another form of this element lower, and its energy above the hull is measured from that."]}, "run_times": {"this_property": ["Our DFT code, r²SCAN+rVV10 single point with Bader charges (32 atoms, 48 k-points): 23 s on 16 vCPUs (Intel Xeon)."]}}